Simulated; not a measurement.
{"formula": "PbTe", "space_group": "Fm-3m", "property": "Seebeck coefficient against doping and temperature", "of": {"carriers": "electrons"}, "method": {"name": "Boltzmann equation at a constant relaxation time, on r²SCAN's bands with spin–orbit coupling and without rVV10", "program": "The DFT code and BoltzTraP2 26.3.1", "known_error": "In our tests on six undoped semimetals at 300 K, it had the wrong sign in four, and missed the measured coefficients by 9 to 177 μV/K. In later tests with the DFT code on ScAs and WSi₂, whose bands overlap by over 1 eV, it had the right signs, and missed their small coefficients by up to 7 μV/K. In our tests on 18 doped crystals with gaps under 1 eV in r²SCAN, it missed 76 measured coefficients by 24 μV/K in the median, and nine in ten by under 100."}, "notes": ["BoltzTraP2 interpolated the bands from 254 k-points that symmetry leaves distinct, and misses further points near the edges by about 2 meV.", "The undoped values hang on the gap, and the coefficient above all on the assumption that electrons and holes have the same relaxation time.", "Each mass is that of one parabolic band with as many electrons and the same conductivity or Seebeck coefficient. Those are of the electrons alone, and count the undoped crystal's own among them.", "While one sign of carrier conducts, the coefficient depends on how the relaxation time changes with energy, and not on its length. The second set of values has scattering in proportion to the density of states, which in doped crystals missed measurements by more, nearly always falling short, and sometimes had the wrong sign.", "Doping only moves the Fermi level in the static crystal's bands, which is crude at 10²¹ per cm³. Phonon drag and polarons are left out, and whether the crystal can be so doped or so heated isn't calculated.", "The remaining notes are on the crystal's structure and ground state.", "The ground state's two gaps alone don't show whether spin–orbit coupling has inverted the bands.", "Without spin–orbit coupling, the gap in r²SCAN+rVV10 of a compound of Pb, Bi or Po can be far wider than the real one, as it is in PbTe and Bi₂Te₃.", "With spin–orbit coupling a gap in r²SCAN+rVV10 is usually too narrow, unless the bands are inverted, so it needn't be nearer the real one than the gap without."], "caution": "Some of these results are doubtful; see the notes after them.", "values": {"net_doping_per_cm3": [1e+18, 1e+19, 1e+20, 1e+21], "seebeck_coefficient_microvolt_per_K": {"300 K": [-210, -95, -43, null], "600 K": [-52, -150, -87, null], "900 K": [-9, -69, -128, null]}, "seebeck_coefficient_with_scattering_by_density_of_states_microvolt_per_K": {"300 K": [-149, -26, 0, null], "600 K": [-92, -71, -5, null], "900 K": [-72, -68, -19, null]}, "conductivity_over_relaxation_time_1e18_per_ohm_m_s": {"300 K": [0.69, 4.7, 23, null], "600 K": [2.1, 4.1, 22, null], "900 K": [6.2, 6.8, 21, null]}, "undoped_seebeck_coefficient_microvolt_per_K": {"300 K": -30, "600 K": -17, "900 K": -1}, "undoped_seebeck_coefficient_with_scattering_by_density_of_states_microvolt_per_K": {"300 K": -84, "600 K": -87, "900 K": -72}, "undoped_conductivity_over_relaxation_time_1e18_per_ohm_m_s": {"300 K": 0.25, "600 K": 2.0, "900 K": 6.1}, "undoped_carriers_of_each_sign_per_cm3": {"300 K": 2.1e+17, "600 K": 3.1e+18, "900 K": 1.4e+19}, "fermi_level_above_the_conduction_band_bottom_eV": {"300 K": [0.0, 0.1, 0.29, null], "600 K": [-0.01, 0.06, 0.27, null], "900 K": [0.03, 0.05, 0.24, null]}, "conductivity_mass_in_electron_masses": {"300 K": [0.043, 0.06, 0.12, null], "600 K": [0.067, 0.076, 0.13, null], "900 K": [0.097, 0.1, 0.14, null]}, "seebeck_mass_in_electron_masses": {"300 K": [0.13, 0.16, 0.31, null], "600 K": [0.18, 0.19, 0.33, null], "900 K": [0.25, 0.26, 0.37, null]}, "highest_power_factor_over_relaxation_time_1e10_W_per_m_K2_s": {"300 K": 6.3, "600 K": 27, "900 K": 61}, "doping_at_that_power_factor_per_cm3": {"300 K": 4e+20, "600 K": 4e+20, "900 K": 5e+20}, "seebeck_coefficient_at_that_power_factor_microvolt_per_K": {"300 K": -32, "600 K": -63, "900 K": -93}, "with_a_coefficient_of_at_least_100_microvolt_per_K": {"highest_power_factor_over_relaxation_time_1e10_W_per_m_K2_s": {"300 K": 4.4, "600 K": 16, "900 K": 52}, "doping_at_that_power_factor_per_cm3": {"300 K": 4e+18, "600 K": 6e+19, "900 K": 3e+20}, "seebeck_coefficient_at_that_power_factor_microvolt_per_K": {"300 K": -133, "600 K": -101, "900 K": -101}}, "gap_of_these_bands_eV": 0.1}, "structure": {"cell": {"a": 6.491}, "sites": [["Pb", "4a", 0, 0, 0], ["Te", "4b", 0.5, 0.5, 0.5]], "relaxed_in": "r²SCAN+rVV10", "starting_structure": "a calculated one from the Materials Project"}, "ground_state": {"method": "r²SCAN+rVV10", "program": "dft", "energy_above_hull_meV_per_atom": 0, "magnetic_order": "none"}, "notes_on_the_results": {"notes": ["The undoped crystal's own electrons and holes change the coefficient by 10 μV/K or more up to 10¹⁸ per cm³ at 300 K, up to 10¹⁹ at 600 K and up to 10¹⁹ at 900 K, and the second set's often at heavier doping and lower temperature too. Those values hang on the gap, and on giving electrons and holes the same relaxation time. r²SCAN usually makes a gap too narrow. HSE06 gives these bands a gap of 0.19 eV.", "The bands have a gap of 0.10 eV, against a gap of 1.05 eV without spin–orbit coupling. A narrow gap or an overlap can change much with the method, and these results with it.", "Within 0.3 eV of their bottom, the conduction bands have minima at L (4 valleys). Valleys with a barrier of under 15 meV between them count as one.", "A null Seebeck coefficient at one doping is where the Fermi level would lie over 0.5 eV beyond the gap, which wasn't calculated.", "The highest power factor is sought among the dopings of 10¹⁷ to 10²¹ per cm³ that give the coefficient the carriers' own sign, and leave the Fermi level within 0.5 eV of the gap. At 300, 600 and 900 K it is still rising at one of those limits. At 300, 600 and 900 K its coefficient is under 100 μV/K in size, so the carriers' own conduction of heat would leave a poor thermoelectric.", "The remaining notes are on the crystal's structure and ground state.", "The crystal's relaxation moved far from the starting structure.", "The crystal's relaxation began in space group Pnma with 8 atoms in the primitive cell, and ended within 0.03 Å of the higher symmetry of space group Fm-3m."]}, "run_times": {"this_property": ["r²SCAN single point, 2 runs (2 atoms): 3 s (8×8×8 k-mesh) and 6 s (5×5×5 k-mesh) on 4 vCPUs (Intel Xeon).", "r²SCAN single point with band energies, 2 runs (2 atoms, 5×5×5 k-mesh): 3 s (bands at 47 k-points) and 6 s (bands at 13 k-points) on 4 vCPUs (Intel Xeon).", "r²SCAN+SOC single point with band energies, 4 runs (2 atoms, 5×5×5 k-mesh): from 6 s (bands at 77 k-points) to 10 s (bands at 29 k-points) on 4 vCPUs (AMD EPYC), summing to 28 s.", "BoltzTraP2, band interpolation and Boltzmann transport (2 atoms, 3 bands, 254 irreducible k-points): 11 s on 4 vCPUs (Intel Xeon).", "BoltzTraP2, band interpolation and search for valleys (2 atoms, 3 bands, 254 irreducible k-points): 12 s on 4 vCPUs (Intel Xeon).", "Together these used 4.6 vCPU-minutes."]}}